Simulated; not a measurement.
{"material": "amorphous SiO₂/largely crystalline HfO₂ with an oxide layer of 50% V and 50% Y, at 3.6×10¹⁴ cations/cm²", "family": "thinner and thicker dipole layers between amorphous silica and largely crystalline hafnia", "design": {"dopant": "V", "codopant": "Y", "share": 50, "cations": 4}, "added_cations_1e14_per_cm2": {"V": 1.81, "Y": 1.81}, "method": "Learned potentials made this structure. NEP89 quenched the two films, and PET-MAD relaxed them, and then, with every mass set to 25 u, melted the middle of the stack at 5000 K, held it at 3200 K for 4.5 ps, cooled it to 1400 K in 9 ps and then to 100 K, and relaxed it. r²SCAN at 500 eV (PAW, Γ point, dipole correction) then relaxed it for up to 12 steps, towards 0.12 eV/Å. Atoms tagged 0 stayed where the potentials put them, and those tagged 2 moved as one body. The undoped stacks' and crystalline oxides' values were calculated beforehand in the DFT code, with the same PAW files. A threshold shift is the vacuum step of a blank, which is the same stack with a layer of HfO₂, less this stack's. The blank's layer has as many cations as this one. What HSE06 adds to the blank is taken from a blank with eight. No cell was tested for whether bonds still join the silica to the hafnia.", "check_against_measurements": "At this dose the method failed its check. With La, Al and Y, mean shifts from the blank were 0.165 V off, where predicting no shift gives 0.166, though the three came out in the measured order. From the stack with no layer, which wasn't the check's zero, they were 0.05 V off. The measured values were interpolated or scaled from other doses, and the other elements and quantities are unchecked at this one. No measured shift was compared for V. Measured with Y alone, in other stacks: −0.14 V for 0.1 nm of its oxide, and −0.22 V for 0.7 nm (Zheng et al., IEEE Transactions on Electron Devices, 2022).", "limits": "There is no silicon channel, gate metal or fixed charge, and the layer was put at the interface by hand. The potentials have no explicit long-range electrostatics. PET-MAD's energies favour large dipoles more than r²SCAN's do, so it probably exaggerates differences between layers. The slab's free faces can set its gap. The melt's height is fixed by an assumed volume for each oxide, which the added thickness mostly repeats.", "note": "This is one small glass. Its step scatters from glass to glass by 0.6 to 1.2 V, depending on the layer, so only the mean of many is a prediction. A state's shares are as the DFT code divides it among the atoms, and another division would give other shares.", "zero_of_the_shifts": "The blank only adds HfO₂ to HfO₂, which should shift nothing, yet its vacuum step lies 0.21 ± 0.05 V from that of the stack with no layer, for an unknown cause. So the zero of these shifts is unsure by about that much, and those from the blank were mostly more negative than the measured ones. This layer's mean shift is negative from the blank and positive from the stack with no layer, so the calculation doesn't show which way it moves a threshold.", "threshold_shift_of_all_cells_V": {"mean": -0.202, "standard_error": 0.075, "cells": 128, "mean_from_the_stack_with_no_layer": 0.011}, "r2SCAN": {"vacuum_step_hafnia_less_silica_eV": -0.48, "slab_gap_eV": 1.147, "highest_filled_state_shares": {"Si": 0.0, "O": 0.96, "Hf": 0.04, "Y": 0.0, "V": 0.0}, "lowest_empty_state_shares": {"Si": 0.03, "O": 0.28, "Hf": 0.0, "Y": 0.0, "V": 0.69}, "threshold_shift_V": -1.263, "largest_force_left_eV_per_angstrom": 0.102, "dopants": {"V": {"effective_coordination_number": 3.88, "oxygen_bond_angstrom": 1.709, "share_of_its_oxygens_on_Si": 0.5, "share_of_its_oxygens_on_Hf": 0.38}, "Y": {"effective_coordination_number": 5.04, "oxygen_bond_angstrom": 2.229, "share_of_its_oxygens_on_Si": 0.67, "share_of_its_oxygens_on_Hf": 0.44}}, "Si_O_Si_bridges": 38, "oxygens_on_one_Si": 20, "O_O_bonds": 0}, "structure_from_the_learned_potentials": {"cell_angstrom": [10.5, 10.5, 28.0], "elements": "Si O O O O O O Si O Si O O Si O Si Si O O O O O O O Si O Si Si Si O Si O O Si O Si O O O Si Si O O O O O O Si Si O O O O O O Si Si O O O O O Si Si O O O O Si O Si O Si O Hf Hf O Hf Hf Hf O O Hf Hf O O Hf Hf O Hf O O O O O O O Hf O Hf Hf O O O Hf O O O O O O Hf O O Hf O O O Hf O O O Hf O O O Hf O Hf O O O O O O O Hf Hf O Hf Hf O O O O O Y O O Y O O O V O V O", "tags": "000101010101000101100110101010011100000101101001111000110010110010111110122221212221221211212122211112212211221111111222222112211121212112212111111111111111", "positions_angstrom": [[4.192, 7.309, 6.219], [10.113, 2.678, 6.895], [5.676, 0.878, 5.097], [5.167, 4.32, 12.212], [7.445, 2.252, 6.602], [6.297, 6.647, 12.288], [2.158, 2.069, 6.373], [6.506, 7.781, 13.405], [2.629, 6.923, 5.991], [7.964, 1.267, 10.27], [1.363, 6.406, 8.319], [3.654, 6.38, 12.325], [7.486, 5.762, 8.553], [6.693, 7.176, 8.44], [5.198, 10.013, 5.916], [9.592, 9.71, 9.689], [8.448, 8.192, 6.352], [7.724, 5.171, 10.068], [9.82, 6.142, 14.863], [10.499, 6.681, 5.952], [5.989, 3.708, 5.229], [2.223, 4.763, 10.832], [2.058, 8.969, 8.719], [3.377, 1.341, 7.169], [1.947, 7.348, 10.702], [1.363, 6.176, 6.692], [1.963, 10.431, 9.452], [5.959, 2.256, 5.979], [7.902, 7.708, 14.212], [1.162, 3.162, 7.055], [6.44, 9.789, 6.937], [3.488, 2.854, 16.854], [1.251, 7.702, 9.311], [0.353, 0.193, 9.329], [8.837, 1.728, 7.2], [5.156, 6.067, 5.859], [8.263, 9.516, 8.755], [6.666, 4.734, 7.599], [5.213, 7.354, 9.057], [0.407, 5.008, 17.906], [4.788, 8.552, 5.313], [8.341, 2.639, 11.191], [4.977, 5.99, 10.015], [4.737, 2.256, 7.079], [6.191, 9.274, 12.871], [1.644, 3.34, 8.611], [6.424, 5.077, 6.005], [8.499, 6.843, 15.48], [8.932, 7.796, 16.771], [3.359, 2.84, 13.593], [4.316, 4.769, 14.866], [8.926, 6.031, 7.87], [8.643, 1.626, 8.807], [3.774, 10.405, 6.585], [4.782, 3.672, 13.664], [10.47, 5.281, 13.671], [4.245, 7.67, 7.816], [7.83, 5.786, 5.504], [5.1, 8.564, 10.074], [1.404, 4.589, 6.368], [6.148, 8.4, 17.061], [2.184, 6.13, 11.694], [8.938, 6.659, 6.359], [8.978, 0.225, 6.587], [8.802, 2.121, 15.315], [2.813, 1.052, 8.666], [1.035, 6.167, 12.827], [1.333, 3.579, 10.176], [10.275, 4.258, 10.163], [5.031, 5.839, 11.638], [0.743, 4.013, 14.232], [8.029, 9.513, 7.145], [7.271, 5.842, 15.886], [9.583, 1.507, 22.476], [4.336, 9.34, 21.375], [0.837, 7.901, 22.9], [6.084, 1.505, 22.477], [7.52, 4.84, 17.842], [9.583, 6.756, 22.475], [3.342, 6.799, 16.925], [2.585, 8.224, 21.083], [7.833, 9.343, 21.379], [2.585, 6.753, 22.472], [7.019, 10.356, 15.216], [0.831, 5.461, 22.842], [0.834, 4.09, 21.374], [9.588, 7.689, 18.927], [7.829, 5.463, 22.849], [2.606, 3.331, 18.647], [1.896, 1.59, 18.481], [7.836, 2.655, 22.902], [1.315, 2.355, 11.165], [6.085, 2.976, 21.087], [10.239, 8.206, 9.744], [7.836, 7.905, 22.903], [4.334, 7.902, 22.901], [7.833, 4.093, 21.377], [6.406, 1.063, 10.415], [6.778, 1.878, 15.754], [6.035, 2.206, 18.982], [7.907, 9.012, 19.06], [2.585, 2.973, 21.082], [4.332, 2.652, 22.901], [5.007, 6.315, 16.108], [7.83, 0.214, 22.851], [9.572, 0.254, 20.892], [9.703, 10.354, 16.31], [4.28, 8.349, 19.255], [0.837, 2.652, 22.9], [2.58, 0.249, 20.89], [7.795, 9.679, 16.991], [1.443, 1.675, 15.498], [5.28, 7.7, 14.567], [6.14, 7.606, 18.921], [7.643, 3.566, 19.322], [0.687, 6.587, 18.202], [9.232, 4.89, 12.607], [0.835, 9.34, 21.375], [9.583, 8.228, 21.087], [6.08, 0.253, 20.891], [0.831, 0.211, 22.844], [4.334, 4.091, 21.374], [2.581, 5.499, 20.89], [7.205, 0.944, 17.678], [4.606, 0.887, 18.649], [6.085, 6.754, 22.476], [6.078, 5.502, 20.889], [3.253, 0.773, 17.282], [3.867, 10.482, 13.284], [1.617, 4.469, 16.972], [4.335, 0.211, 22.847], [6.324, 3.27, 17.138], [6.086, 8.226, 21.088], [5.666, 5.891, 17.965], [9.572, 5.503, 20.89], [5.093, 9.823, 14.639], [2.37, 3.486, 15.33], [9.584, 2.978, 21.087], [2.585, 1.504, 22.474], [2.498, 8.007, 18.344], [4.334, 5.46, 22.846], [10.468, 0.505, 13.708], [7.932, 6.472, 19.019], [9.451, 4.775, 17.334], [4.487, 3.594, 19.307], [4.921, 10.232, 11.236], [6.021, 2.791, 14.149], [2.592, 10.421, 10.945], [1.963, 1.114, 12.766], [0.815, 4.174, 19.247], [0.741, 8.845, 19.217], [2.636, 9.412, 17.038], [8.847, 4.247, 11.046], [8.867, 0.032, 10.907], [10.197, 1.083, 15.253], [4.782, 0.835, 15.846]]}, "structure_after_r2SCAN": {"cell_angstrom": [10.5, 10.5, 28.0], "elements": "Si O O O O O O Si O Si O O Si O Si Si O O O O O O O Si O Si Si Si O Si O O Si O Si O O O Si Si O O O O O O Si Si O O O O O O Si Si O O O O O Si Si O O O O Si O Si O Si O Hf Hf O Hf Hf Hf O O Hf Hf O O Hf Hf O Hf O O O O O O O Hf O Hf Hf O O O Hf O O O O O O Hf O O Hf O O O Hf O O O Hf O O O Hf O Hf O O O O O O O Hf Hf O Hf Hf O O O O O Y O O Y O O O V O V O", "tags": "000101010101000101100110101010011100000101101001111000110010110010111110122221212221221211212122211112212211221111111222222112211121212112212111111111111111", "positions_angstrom": [[4.192, 7.309, 6.219], [10.113, 2.678, 6.895], [5.676, 0.878, 5.097], [5.17, 4.225, 11.946], [7.445, 2.252, 6.602], [6.32, 6.559, 12.165], [2.158, 2.069, 6.373], [6.525, 7.683, 13.302], [2.629, 6.923, 5.991], [7.957, 1.239, 10.265], [1.363, 6.406, 8.319], [3.685, 6.313, 12.266], [7.486, 5.762, 8.553], [6.693, 7.176, 8.44], [5.198, 10.013, 5.916], [9.604, 9.704, 9.683], [8.448, 8.192, 6.352], [7.723, 5.152, 10.053], [9.967, 6.189, 14.728], [10.499, 6.681, 5.952], [5.989, 3.708, 5.229], [2.208, 4.741, 10.794], [2.032, 8.992, 8.608], [3.377, 1.341, 7.169], [2.104, 7.371, 10.586], [1.363, 6.176, 6.692], [1.961, 10.416, 9.414], [5.959, 2.256, 5.979], [8.001, 7.67, 13.953], [1.162, 3.162, 7.055], [6.44, 9.789, 6.937], [3.582, 2.784, 16.583], [1.285, 7.727, 9.268], [0.353, 0.192, 9.303], [8.837, 1.728, 7.2], [5.156, 6.067, 5.859], [8.263, 9.516, 8.755], [6.666, 4.734, 7.599], [5.213, 7.354, 9.057], [0.559, 4.999, 17.579], [4.788, 8.552, 5.313], [8.319, 2.616, 11.194], [4.943, 5.957, 9.913], [4.737, 2.256, 7.079], [6.097, 9.167, 12.884], [1.644, 3.34, 8.611], [6.424, 5.077, 6.005], [8.603, 6.877, 15.25], [9.018, 7.851, 16.509], [3.445, 2.632, 13.31], [4.369, 4.552, 14.565], [8.926, 6.031, 7.87], [8.643, 1.626, 8.807], [3.774, 10.405, 6.585], [4.839, 3.483, 13.352], [10.551, 5.336, 13.512], [4.245, 7.67, 7.816], [7.83, 5.786, 5.504], [5.117, 8.544, 10.088], [1.404, 4.589, 6.368], [6.257, 8.546, 16.89], [2.226, 6.144, 11.589], [8.938, 6.659, 6.359], [8.978, 0.225, 6.587], [8.881, 2.088, 15.006], [2.813, 1.052, 8.666], [1.004, 6.292, 12.624], [1.344, 3.52, 10.184], [10.263, 4.167, 10.163], [5.038, 5.779, 11.525], [0.902, 4.08, 13.966], [8.029, 9.513, 7.145], [7.411, 5.822, 15.633], [9.751, 1.569, 22.165], [4.503, 9.403, 21.064], [1.004, 7.964, 22.589], [6.252, 1.568, 22.166], [7.707, 4.836, 17.56], [9.751, 6.819, 22.164], [3.485, 6.596, 16.662], [2.753, 8.286, 20.772], [8.001, 9.406, 21.068], [2.753, 6.815, 22.161], [7.063, 10.302, 15.043], [0.999, 5.523, 22.531], [1.002, 4.152, 21.063], [9.776, 7.713, 18.649], [7.997, 5.525, 22.538], [2.71, 3.291, 18.379], [1.993, 1.541, 18.184], [8.003, 2.718, 22.592], [1.353, 2.274, 11.132], [6.252, 3.038, 20.776], [10.282, 8.211, 9.758], [8.003, 7.967, 22.592], [4.502, 7.964, 22.59], [8.001, 4.155, 21.066], [6.407, 1.0, 10.416], [6.839, 1.845, 15.462], [6.169, 2.254, 18.701], [8.088, 9.032, 18.817], [2.752, 3.036, 20.771], [4.5, 2.714, 22.59], [5.122, 5.973, 15.873], [7.997, 0.276, 22.54], [9.74, 0.316, 20.581], [9.849, 10.386, 16.176], [4.395, 8.256, 18.924], [1.005, 2.714, 22.589], [2.748, 0.311, 20.579], [7.917, 9.742, 16.792], [1.488, 1.631, 15.117], [5.396, 7.457, 14.516], [6.31, 7.612, 18.652], [7.802, 3.552, 19.016], [0.821, 6.582, 17.831], [9.244, 4.885, 12.559], [1.003, 9.402, 21.064], [9.751, 8.29, 20.776], [6.247, 0.315, 20.58], [0.999, 0.273, 22.533], [4.502, 4.153, 21.063], [2.749, 5.561, 20.579], [7.327, 1.03, 17.426], [4.738, 0.882, 18.437], [6.252, 6.816, 22.165], [6.246, 5.564, 20.578], [3.428, 0.756, 17.068], [3.793, 10.248, 13.377], [1.752, 4.404, 16.668], [4.503, 0.273, 22.536], [6.422, 3.34, 16.794], [6.253, 8.289, 20.777], [5.851, 5.886, 17.727], [9.74, 5.565, 20.579], [5.036, 9.626, 14.766], [2.472, 3.415, 15.036], [9.752, 3.04, 20.776], [2.752, 1.566, 22.163], [2.714, 7.978, 17.905], [4.502, 5.522, 22.534], [10.446, 0.318, 13.518], [8.128, 6.482, 18.696], [9.61, 4.708, 17.02], [4.609, 3.622, 18.985], [4.918, 10.18, 11.302], [6.135, 2.672, 13.787], [2.608, 10.319, 10.89], [1.972, 0.925, 12.726], [0.958, 4.203, 18.944], [0.981, 8.845, 18.822], [3.243, 9.306, 16.486], [8.834, 4.214, 11.028], [8.881, 0.023, 10.896], [10.243, 1.035, 15.007], [4.933, 0.895, 15.641]]}, "run_times": ["melt and quench of 2 cells with the learned potential PET-MAD, 64 runs (156 atoms): 1,928 to 7,287 s each on 4 vCPUs (AMD EPYC, Intel Xeon).", "r²SCAN relaxation, 128 runs (156 atoms): 80 to 894 s each on 16 vCPUs (AMD EPYC, Intel Xeon).", "HSE06 single point, 4 runs (156 atoms): 507 to 569 s each on 16 vCPUs (AMD EPYC)."]}